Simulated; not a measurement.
{"formula": "Ti3Ru2", "space_group": "P4/mmm", "property": "plasma frequency and Fermi velocity", "method": {"name": "r²SCAN", "program": "The DFT code and BoltzTraP2 26.3.1", "known_error": "In our tests on 28 metals, its plasma frequencies missed the measured ones by 13% in the median and were mostly too high, most of all in the magnets Fe and FeSn, at 1.7 and 2.6 times the measured."}, "notes": ["BoltzTraP2 interpolated the bands from 2189 irreducible k-points. The sums over the Fermi surface are at 300 K, without spin–orbit coupling. The plasma frequency is Drude's, unscreened. All electrons are taken to have one mean free path λ, which isn't calculated. Correlations that make electrons heavier are left out."], "caution": "The crystal's structure or ground state is in some doubt; see the notes after the results.", "structure": {"cell": {"a": 3.066, "c": 15.89}, "sites": [["Ti", "1a", 0, 0, 0], ["Ti", "1d", 0.5, 0.5, 0.5], ["Ti", "2g", 0, 0, 0.1932], ["Ti", "2g", 0, 0, 0.3845], ["Ru", "2h", 0.5, 0.5, 0.0964], ["Ru", "2h", 0.5, 0.5, 0.2901]], "relaxed_in": "r²SCAN", "starting_structure": "a calculated one from the Alexandria database"}, "values": {"plasma_frequency_eV": 3.46, "rms_fermi_velocity_1e5_m_per_s": 3.25, "resistivity_times_mean_free_path_1e-16_ohm_m2": 16.4, "lowest_plasma_frequency_eV": 2.63, "highest_plasma_frequency_eV": 3.8, "resistivity_times_mean_free_path_along_best_axis_1e-16_ohm_m2": 13.6, "resistivity_times_mean_free_path_along_worst_axis_1e-16_ohm_m2": 28.4}, "ground_state": {"method": "r²SCAN", "program": "dft", "energy_above_hull_meV_per_atom": 25, "magnetic_order": "none"}, "notes_on_the_results": {"notes": ["The plasma frequency is 3.80 eV in the ab plane and 2.63 along c, with a root mean square of 3.46. On their own k-mesh, these sums have 0.65 states per eV and atom at the Fermi level.", "The resistivity times λ is 13.6 × 10⁻¹⁶ Ω m² in the ab plane and 28.4 along c, with a harmonic mean of 16.4.", "The remaining notes are on the crystal's structure and ground state.", "The crystal lies 25 meV per atom above another structure of this formula, one from our own calculations in space group I4/mmm."]}, "run_times": {"this_property": ["r²SCAN single point with band energies (10 atoms, 324 k-points, bands at 63 k-points): 17 s on 4 vCPUs (AMD EPYC).", "r²SCAN single point with band energies, 9 runs (10 atoms, 324 k-points): from 9 s (bands at 144 k-points) to 24 s (bands at 1,094 k-points) on 16 vCPUs (AMD EPYC), summing to 2.5 min.", "BoltzTraP2, band interpolation and Boltzmann transport, 5 runs (10 atoms): from 4 s (7 bands, 63 irreducible k-points) to 36 s (9 bands, 2,189 irreducible k-points) on 4 vCPUs (Intel Xeon), summing to 58 s.", "Together these used 46 vCPU-minutes."]}}